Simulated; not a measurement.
{"formula": "CaAg2Ga5", "space_group": "Immm", "property": "optical response and colour of a metal", "method": {"name": "r²SCAN", "program": "dft", "known_error": "In our tests on 21 metals, its reflectance near 633 nm missed the measured one by 4 percentage points in the median, but by 19 to 28 in copper, TiN and AuAl₂, and in an earlier test by 38 in VN."}, "notes": ["The spectrum is that of independent particles, without local fields or spin–orbit coupling. The free electrons' damping isn't calculated, but taken as 0.1 eV. The transitions between bands are smeared by 0.1 eV, and their lifetimes, which would smooth peaks and dips, are left out.", "A reflectance is a flat surface's at normal incidence, and the colour is that of its mirror reflection in daylight. They and ε are means over polarisations. The film is free-standing and has that mean ε, and the sunlight is AM1.5G. The sphere is far smaller than the wavelength, and a value for a range is a mean over photon energy.", "r²SCAN puts the filled d bands of Ag too high, so any transitions from them begin too low, in a true metal by some tenths of an eV.", "The lowest plasmon is taken as the first energy at which ε₁ rises through zero with an ε₂ under 2, or under 5 if that zero is sharp. The strongest peak of energy loss can lie far higher. Over 8 eV ε₁ often grazes zero, so the plasmon can be many eV wide, and another zero could have counted. Its energy hasn't been tested against measurement."], "values": {"unscreened_plasma_energy_of_free_electrons_eV": 5.22, "least_unscreened_plasma_energy_over_polarisations_eV": 4.8, "polarisation_of_plasmon_and_onset": "along a", "lowest_plasmon_eV": 12.3, "interband_onset_eV": null, "reflectance_percent": {"450 nm": 70, "550 nm": 72, "633 nm": 71, "650 nm": 71}, "permittivity_at_633_nm": {"ε1": -17, "ε2": 33}, "interband_ε2": {"0.5 eV": 70, "0.75 eV": 41, "1 eV": 50, "1.25 eV": 52, "1.5 eV": 45, "2 eV": 31, "3 eV": 12, "5 eV": 4.0}, "plasmonic_quality_−ε1/ε2_at_633_nm": 0.51, "colour_CIELAB": {"L*": 88, "a*": 0, "b*": 1, "C*": 1}, "sunlight_absorbed_by_an_opaque_piece_percent": 30, "daylight_through_a_10_nm_film_percent": 14, "width_of_hyperbolic_range_eV": 0.0, "absorption_of_a_small_sphere_in_water_um2_per_um3": {"400 to 700 nm": 11, "700 to 1350 nm": 3.0}, "mean_interband_ε2_from_800_to_2500_nm": 50}, "structure": {"cell": {"a": 4.002, "b": 7.271, "c": 10.656}, "sites": [["Ca", "2a", 0, 0, 0], ["Ag", "4j", 0.5, 0, 0.2408], ["Ga", "2d", 0.5, 0, 0.5], ["Ga", "8l", 0, 0.187, 0.3715]], "relaxed_in": "r²SCAN", "starting_structure": "a calculated one from the Alexandria database"}, "ground_state": {"method": "r²SCAN", "program": "dft", "energy_above_hull_meV_per_atom": 90, "magnetic_order": "none"}, "notes_on_the_results": {"notes": ["The free electrons' plasma energy is 5.22 eV (5.9 along a, 4.9 along b and 4.8 along c). The plasmon is given for light polarised along a, where the crystal conducts best. That polarisation's ε₁ first rises through zero at 0.90 eV, but with an ε₂ of 38 that is too damped to count as a plasmon. The lowest zero that is sharp, or has little loss, is the plasmon at 12.30 eV.", "Up to 8 eV, the mean ε₂ of the transitions between bands has a local peak of 55 at 1.2 eV. For light polarised along a, the ε₂ of the transitions between bands is already over 1 at 0.3 eV, the lowest energy that is looked at, so no onset is given. A clear window, in which it stays under 1 just above the plasmon, is looked for only where the plasmon lies under 5 eV.", "At 633 nm, depending on the polarisation, it reflects 72% along a, 67% along b and 75% along c, a contrast of 8 points.", "The absorption of a small sphere of it in water has no strong, clear peak between 0.5 and 5 eV, but rises to 109 μm² per μm³ by 5 eV. The sphere's plasmon needs ε₁ near −3.5 and a small ε₂.", "From 1.10 eV to 1.63 eV, ε₁ is negative for one polarisation and positive for another, and that is the widest of several such stretches. But to count as hyperbolic it has to be larger in size than ε₂ in both, and no such range is 0.05 eV wide. Within that stretch it comes nearest at 1.20 eV, where ε is −10 + 54i along a, 6.3 + 38i along b and −6.7 + 73i along c."]}, "run_times": {"this_property": ["r²SCAN single point with independent-particle optics (8 atoms, 384 k-points, 96-point k-mesh for the optics, 109 bands, k·p interpolation between the k-points): 95 s on 4 vCPUs (Intel Xeon)."]}}